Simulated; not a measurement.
{"formula": "K2MoBr5Cl", "space_group": "C2", "property": "Bader charges", "method": {"name": "r²SCAN+U+rVV10 (U = 2.7 eV on Mo), with Bader's analysis of the density", "program": "our DFT code", "known_error": "In our tests on over 100 crystals, our DFT code's and VASP's mean charges of an element differed by 0.01 e in the median, and by about 0.3 e at most, in perchlorates, where our DFT code's match a calculation with all the electrons."}, "notes": ["Sites are numbered by element in the order of the structure's list, and are given only where an element's atoms differ by 0.05 e or more.", "A Bader charge is not an oxidation state: in a salt it's usually smaller, and in an alloy it also counts how the atoms share the space.", "Our own script averages the atoms' charges, and gives any maximum of the density on a bond between two like atoms of a non-metal or metalloid to those atoms.", "The remaining notes are on the crystal's structure and ground state.", "r²SCAN+U+rVV10 can choose the wrong magnetic order, or give one to a crystal that really has none.", "With a U, an order of the d orbitals can distort a crystal far more than it really does."], "caution": "The crystal's structure or ground state is in some doubt; see the notes after the results.", "structure": {"cell": {"a": 10.021, "b": 10.08, "c": 7.319, "beta": 132.89}, "sites": [["K", "2a", 0, 0, 0], ["K", "2a", 0, 0.4893, 0], ["Mo", "2b", 0, 0.7472, 0.5], ["Br", "2b", 0, 0.4959, 0.5], ["Br", "4c", 0.2131, 0.7459, 0.9805], ["Br", "4c", 0.2239, 0.2424, 0.4505], ["Cl", "2b", 0, 0.9826, 0.5]], "relaxed_in": "r²SCAN+U+rVV10 (U = 2.7 eV on Mo)", "starting_structure": "a calculated one from the Alexandria database"}, "values": {"mean_charges_e": {"K": 0.88, "Mo": 1.78, "Br": -0.58, "Cl": -0.62}, "charges_of_unlike_sites_e": {"Br1": -0.57, "Br2": -0.62, "Br3": -0.56}, "mean_basin_volumes_Å3": {"K": 22.7, "Mo": 13.3, "Br": 36.0, "Cl": 31.8}}, "ground_state": {"method": "r²SCAN+U+rVV10", "program": "our DFT code", "energy_above_hull_meV_per_atom": 19, "magnetic_order": "antiferromagnetic"}, "notes_on_the_results": {"notes": ["The remaining notes are on the crystal's structure and ground state.", "The crystal's relaxation began in space group I4mm with 9 atoms in the primitive cell, and didn't keep that symmetry.", "The gap in r²SCAN+U+rVV10 may be too narrow, but a U on Mo or W can also open a gap in a crystal that is really a metal."]}, "run_times": {"this_property": ["Our DFT code, r²SCAN+U+rVV10 single point with Bader charges (18 atoms, 72 k-points, spin-polarised): 69 s on 16 vCPUs (Intel Xeon)."]}}